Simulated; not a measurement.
{"formula": "Ir8Cu", "space_group": "I4/mmm", "property": "orbital make-up of the electronic states", "method": {"name": "r²SCAN, with Löwdin's projections of the states", "program": "our DFT code", "known_error": "In our tests on 61 crystals, our DFT code and VASP agreed within 0.05 eV on a centre and 1 point on a share nine times in ten, but another choice of orbitals often changes a share by 10 to 60% of itself, and typically moves a centre by 0.1 eV, or by 0.3 for an early metal's d and 0.7 for a metal's p."}, "notes": ["Our DFT code projects the states on free atoms' orbitals, made orthogonal by Löwdin's method, and our own script averages over energy, so counts and shares are approximate.", "A shell's centre is the mean energy of the middle 80% of its filled states, over all its element's atoms, and its marks are the means around their 10% and 90% points. Its count includes its share of the bonds, so a formally empty shell has one too.", "Energies are from the Fermi level, and states are counted down to −12 eV. A shell may have gaps between its marks, so its centre is a mean and needn't be a level. Weight in a distant band can pull a mark far out, and the centre too.", "Densities of states are of both spins, and are converged to about 5%, except beside narrow peaks and in dips. Those at the Fermi level are averaged over about 0.1 eV, so beside a steep edge they take in its tail.", "The rest of the states lies in shells that aren't named, such as most elements' outer s, or in no orbital, as between the atoms. Most metals' empty p shells aren't projected on, so their neighbours' counts and shares take in part of that weight.", "These states are calculated without spin–orbit coupling, which would split Ir 5d."], "values": {"filled_shells": {"Ir 5d": {"electrons_per_atom": 7.9, "centre_eV": -3.95, "lower_mark_eV": -6.9, "upper_mark_eV": -0.9}, "Cu 3d": {"electrons_per_atom": 9.6, "centre_eV": -3.18, "lower_mark_eV": -4.8, "upper_mark_eV": -1.7}}, "states_at_the_fermi_level_per_eV_per_atom": 0.98, "mean_states_per_eV_per_atom_in_ranges_from_the_fermi_level": {"−1.5 to 0 eV": 0.88, "−0.3 to 0 eV": 1.02, "0 to 0.3 eV": 1.17, "0 to 1.5 eV": 0.96}, "shares_at_the_fermi_level_percent": {"Ir 5d": 91, "Cu 3d": 4, "the rest": 5}, "states_at_the_fermi_level_per_eV_per_atom_of_its_element": {"Ir 5d": 1.0, "Cu 3d": 0.37}}, "structure": {"cell": {"a": 8.116, "c": 3.832}, "sites": [["Ir", "8h", 0.3305, 0.3305, 0], ["Ir", "8i", 0.3332, 0, 0], ["Cu", "2a", 0, 0, 0]], "relaxed_in": "r²SCAN", "starting_structure": "a calculated one from the Alexandria database"}, "ground_state": {"method": "r²SCAN", "program": "our DFT code", "energy_above_hull_meV_per_atom": 78, "magnetic_order": "none"}, "notes_on_the_results": {"notes": ["Within 1.5 eV of the Fermi level the density of states, per eV and atom and averaged over about 0.1 eV, is highest (1.56) at +0.40 eV. It stays above half of that from −0.53 to +1.08 eV. Within 1.5 eV of the Fermi level it is lowest (0.45) at the upper end of that range."]}, "run_times": {"this_property": ["Our DFT code, r²SCAN single point with density of states (9 atoms, 10×10×10 k-mesh, 19×19×19 k-mesh for the density of states): 25 s on 16 vCPUs (AMD EPYC)."]}}